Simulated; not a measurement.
{"series": "The ions of MoMeₙ, in the gas", "what_changes": "the number of Me ligands, n", "about": "These values are gathered from the members' own records, and the series may have further members that aren't given here. A pair of members is compared in the methods that have both. The methods disagree on it if two put it in opposite orders, each by more than any stated margin, and it's otherwise too close to tell if one is within that margin. Signs are counted likewise. A percentage is null where the mean size is within the margin. Agreement between methods doesn't show that they're right.", "quantities": [{"quantity": "the vertical ionisation energy, in eV", "methods_and_checks": ["Single points in PySCF, in a triple-zeta basis with diffuse functions (quadruple zeta for CCSD(T)), on ωB97X-D3(BJ) structures, with a shared spin–orbit shift and, unless the value is vertical, zero-point energy. A member may never have been made. The check that follows covers only the members that are marked as within it. On 24 measured vertical ionisation energies of transition metals' compounds (d⁰ and d¹⁰ halides and oxides, metallocenes and two carbonyls), ωB97M-V is off by a mean of 0.22 eV (2.3%), which passes the limit of 5% that was set beforehand, as do its trends."], "members": [{"member": "MoMe", "ωB97M-V": 7.18, "PBE0-D3(BJ)": 7.38, "r²SCAN-D4": 7.58, "B2GP-PLYP-D3(BJ)": 7.28, "CCSD(T)": 7.38}, {"member": "MoMe2", "ωB97M-V": 7.38, "PBE0-D3(BJ)": 7.49, "r²SCAN-D4": 7.61, "B2GP-PLYP-D3(BJ)": 7.46, "CCSD(T)": 7.55}, {"member": "MoMe3", "ωB97M-V": 7.64, "PBE0-D3(BJ)": 7.64, "r²SCAN-D4": 7.59, "B2GP-PLYP-D3(BJ)": 7.62, "CCSD(T)": 7.72}, {"member": "MoMe5", "ωB97M-V": 7.14, "PBE0-D3(BJ)": 7.06, "r²SCAN-D4": 6.94, "B2GP-PLYP-D3(BJ)": 6.98, "CCSD(T)": 7.11}, {"member": "MoMe6", "ωB97M-V": 8.73, "PBE0-D3(BJ)": 8.44, "r²SCAN-D4": 8.27, "B2GP-PLYP-D3(BJ)": 8.71, "CCSD(T)": 8.72}], "agreement": {"margin": 0.05, "all methods": {"on_each_member's_sign": {"agree": 5, "disagree": 0}, "on_each_pair's_order": {"agree": 6, "disagree": 0, "too_close_to_tell": 4}}, "PBE0-D3(BJ) against ωB97M-V": {"on_each_member's_sign": {"agree": 5, "disagree": 0}, "on_each_pair's_order": {"agree": 9, "disagree": 0, "too_close_to_tell": 1}, "mean_difference": -0.012, "mean_absolute_difference_as_percent_of_the_mean_size": 1.8, "mean_absolute_difference_in_changes_between_members_as_percent_of_their_mean_size": 32.1}, "r²SCAN-D4 against ωB97M-V": {"on_each_member's_sign": {"agree": 5, "disagree": 0}, "on_each_pair's_order": {"agree": 6, "disagree": 0, "too_close_to_tell": 4}, "mean_difference": -0.016, "mean_absolute_difference_as_percent_of_the_mean_size": 3.5, "mean_absolute_difference_in_changes_between_members_as_percent_of_their_mean_size": 59.1}, "B2GP-PLYP-D3(BJ) against ωB97M-V": {"on_each_member's_sign": {"agree": 5, "disagree": 0}, "on_each_pair's_order": {"agree": 9, "disagree": 0, "too_close_to_tell": 1}, "mean_difference": -0.004, "mean_absolute_difference_as_percent_of_the_mean_size": 1.0, "mean_absolute_difference_in_changes_between_members_as_percent_of_their_mean_size": 17.0}, "CCSD(T) against ωB97M-V": {"on_each_member's_sign": {"agree": 5, "disagree": 0}, "on_each_pair's_order": {"agree": 9, "disagree": 0, "too_close_to_tell": 1}, "mean_difference": 0.082, "mean_absolute_difference_as_percent_of_the_mean_size": 1.3, "mean_absolute_difference_in_changes_between_members_as_percent_of_their_mean_size": 17.6}}}, {"quantity": "the adiabatic ionisation energy, in eV", "methods_and_checks": ["Single points in PySCF, in a triple-zeta basis with diffuse functions (quadruple zeta for CCSD(T)), on ωB97X-D3(BJ) structures, with a shared spin–orbit shift and, unless the value is vertical, zero-point energy. A member may never have been made. Each ion has the lowest form that any start reached. Other isomers weren't searched for, and may lie lower. The check that follows covers only the members that are marked as within it. On 23 measured adiabatic ionisation energies of transition metals' compounds (small oxides, carbonyls, Cp compounds and three monofluorides), ωB97M-V is off by a mean of 0.22 eV (2.9%), which passes the limit of 5% that was set beforehand, as do its trends."], "members": [{"member": "MoMe", "ωB97M-V": 7.16, "PBE0-D3(BJ)": 7.35, "r²SCAN-D4": 7.55, "B2GP-PLYP-D3(BJ)": 7.25, "CCSD(T)": 7.36}, {"member": "MoMe2", "ωB97M-V": 7.31, "PBE0-D3(BJ)": 7.4, "r²SCAN-D4": 7.53, "B2GP-PLYP-D3(BJ)": 7.38, "CCSD(T)": 7.49}, {"member": "MoMe3", "ωB97M-V": 7.43, "PBE0-D3(BJ)": 7.43, "r²SCAN-D4": 7.39, "B2GP-PLYP-D3(BJ)": 7.4, "CCSD(T)": 7.5}, {"member": "MoMe5", "note": "MoMe5⁺ has 1 new Mo–H contact at a bonding distance (2.04 Å) and 1 new C–C contact at a bonding distance (1.53 Å). So this value isn't comparable with an intact ion's.", "ωB97M-V": 6.43, "PBE0-D3(BJ)": 6.39, "r²SCAN-D4": 6.54, "B2GP-PLYP-D3(BJ)": 6.63, "CCSD(T)": 6.7}, {"member": "MoMe6", "note": "MoMe6⁺ has 2 stretched or broken Mo–C bonds (3.24, 4.11 Å) and 1 new C–C contact at a bonding distance (1.53 Å). Without the long bonds, its pieces are C4H12Mo (Hirshfeld charge +0.90) and C2H6 (Hirshfeld charge +0.10). So this value isn't comparable with an intact ion's. ωB97M-V is 0.43 eV from CCSD(T) for this value, so the main value is unsure.", "ωB97M-V": 5.35, "PBE0-D3(BJ)": 5.28, "r²SCAN-D4": 5.47, "B2GP-PLYP-D3(BJ)": 5.66, "CCSD(T)": 5.78}], "agreement": {"margin": 0.05, "all methods": {"on_each_member's_sign": {"agree": 5, "disagree": 0}, "on_each_pair's_order": {"agree": 7, "disagree": 2, "too_close_to_tell": 1}}, "PBE0-D3(BJ) against ωB97M-V": {"on_each_member's_sign": {"agree": 5, "disagree": 0}, "on_each_pair's_order": {"agree": 8, "disagree": 0, "too_close_to_tell": 2}, "mean_difference": 0.034, "mean_absolute_difference_as_percent_of_the_mean_size": 1.2, "mean_absolute_difference_in_changes_between_members_as_percent_of_their_mean_size": 12.9}, "r²SCAN-D4 against ωB97M-V": {"on_each_member's_sign": {"agree": 5, "disagree": 0}, "on_each_pair's_order": {"agree": 7, "disagree": 2, "too_close_to_tell": 1}, "mean_difference": 0.16, "mean_absolute_difference_as_percent_of_the_mean_size": 2.6, "mean_absolute_difference_in_changes_between_members_as_percent_of_their_mean_size": 19.2}, "B2GP-PLYP-D3(BJ) against ωB97M-V": {"on_each_member's_sign": {"agree": 5, "disagree": 0}, "on_each_pair's_order": {"agree": 9, "disagree": 0, "too_close_to_tell": 1}, "mean_difference": 0.128, "mean_absolute_difference_as_percent_of_the_mean_size": 2.1, "mean_absolute_difference_in_changes_between_members_as_percent_of_their_mean_size": 16.1}, "CCSD(T) against ωB97M-V": {"on_each_member's_sign": {"agree": 5, "disagree": 0}, "on_each_pair's_order": {"agree": 9, "disagree": 0, "too_close_to_tell": 1}, "mean_difference": 0.23, "mean_absolute_difference_as_percent_of_the_mean_size": 3.4, "mean_absolute_difference_in_changes_between_members_as_percent_of_their_mean_size": 16.1}}}, {"quantity": "the adiabatic electron affinity, in eV", "methods_and_checks": ["Single points in PySCF, in a triple-zeta basis with diffuse functions (quadruple zeta for CCSD(T)), on ωB97X-D3(BJ) structures, with a shared spin–orbit shift and, unless the value is vertical, zero-point energy. A member may never have been made. Each ion has the lowest form that any start reached. Other isomers weren't searched for, and may lie lower. The check that follows covers only the members that are marked as within it. On 36 measured adiabatic electron affinities of transition metals' compounds (mostly oxides and carbonyls, with only two halides), ωB97M-V is off by a mean of 0.20 eV (9.8%), which passes the limit of 12% that was set beforehand, as do its trends."], "members": [{"member": "MoMe", "note": "In the reference determinant of B2GP-PLYP-D3(BJ), MoMe⁻ is a mixture of spins (⟨S²⟩ is 6.60, against 6.00 for a pure quintet), which makes B2GP-PLYP-D3(BJ) less sure.", "ωB97M-V": 0.58, "PBE0-D3(BJ)": 0.36, "r²SCAN-D4": 0.36, "B2GP-PLYP-D3(BJ)": 0.45, "CCSD(T)": 0.63}, {"member": "MoMe2", "note": "The methods disagree on the spin of MoMe2⁻: the quartet is lower in ωB97M-V, by up to 0.02 eV. The relaxed MoMe2⁻ is taken as the sextet in every method.", "ωB97M-V": 0.53, "PBE0-D3(BJ)": 0.47, "r²SCAN-D4": 0.36, "B2GP-PLYP-D3(BJ)": 0.48, "CCSD(T)": 0.65}, {"member": "MoMe3", "note": "The methods disagree on the spin of MoMe3⁻: the triplet is lower in r²SCAN-D4, by up to 0.08 eV. The relaxed MoMe3⁻ is taken as the quintet in every method.", "ωB97M-V": 0.36, "PBE0-D3(BJ)": 0.26, "r²SCAN-D4": 0.15, "B2GP-PLYP-D3(BJ)": 0.27, "CCSD(T)": 0.45}, {"member": "MoMe5", "ωB97M-V": 1.29, "PBE0-D3(BJ)": 1.07, "r²SCAN-D4": 0.97, "B2GP-PLYP-D3(BJ)": 1.03, "CCSD(T)": 1.19}, {"member": "MoMe6", "ωB97M-V": 2.0, "PBE0-D3(BJ)": 1.82, "r²SCAN-D4": 1.73, "B2GP-PLYP-D3(BJ)": 1.73}], "agreement": {"margin": 0.05, "all methods": {"on_each_member's_sign": {"agree": 5, "disagree": 0}, "on_each_pair's_order": {"agree": 9, "disagree": 0, "too_close_to_tell": 1}}, "PBE0-D3(BJ) against ωB97M-V": {"on_each_member's_sign": {"agree": 5, "disagree": 0}, "on_each_pair's_order": {"agree": 9, "disagree": 0, "too_close_to_tell": 1}, "mean_difference": -0.156, "mean_absolute_difference_as_percent_of_the_mean_size": 16.4, "mean_absolute_difference_in_changes_between_members_as_percent_of_their_mean_size": 10.9}, "r²SCAN-D4 against ωB97M-V": {"on_each_member's_sign": {"agree": 5, "disagree": 0}, "on_each_pair's_order": {"agree": 9, "disagree": 0, "too_close_to_tell": 1}, "mean_difference": -0.238, "mean_absolute_difference_as_percent_of_the_mean_size": 25.0, "mean_absolute_difference_in_changes_between_members_as_percent_of_their_mean_size": 8.9}, "B2GP-PLYP-D3(BJ) against ωB97M-V": {"on_each_member's_sign": {"agree": 5, "disagree": 0}, "on_each_pair's_order": {"agree": 9, "disagree": 0, "too_close_to_tell": 1}, "mean_difference": -0.16, "mean_absolute_difference_as_percent_of_the_mean_size": 16.8, "mean_absolute_difference_in_changes_between_members_as_percent_of_their_mean_size": 15.1}, "CCSD(T) against ωB97M-V": {"on_each_member's_sign": {"agree": 4, "disagree": 0}, "on_each_pair's_order": {"agree": 5, "disagree": 0, "too_close_to_tell": 1}, "mean_difference": 0.04, "mean_absolute_difference_as_percent_of_the_mean_size": 13.0, "mean_absolute_difference_in_changes_between_members_as_percent_of_their_mean_size": 24.6}}}, {"quantity": "the peak of the total cross section for ionisation by electrons, in Å²", "methods_and_checks": ["The binary-encounter-Bethe (BEB) model, on PySCF's Hartree–Fock orbitals with its threshold moved to DFT's ionisation energy, or on G₀W₀'s levels from ωB97X-D3(BJ). Both have core potentials beyond Ne. On 1 measured peak cross section of a transition metal's compound, BEB on Hartree–Fock's levels is off by 0.30 Å² (2.0%), but that is too few to judge."], "members": [{"member": "MoMe", "BEB on Hartree–Fock's levels": 9.44, "BEB on G₀W₀'s levels": 11.0}, {"member": "MoMe2", "BEB on Hartree–Fock's levels": 12.1, "BEB on G₀W₀'s levels": 14.1}, {"member": "MoMe3", "BEB on Hartree–Fock's levels": 14.8, "BEB on G₀W₀'s levels": 17.2}, {"member": "MoMe5", "BEB on Hartree–Fock's levels": 20.7, "BEB on G₀W₀'s levels": 24.0}, {"member": "MoMe6", "BEB on Hartree–Fock's levels": 23.5, "BEB on G₀W₀'s levels": 27.4}], "agreement": {"BEB on G₀W₀'s levels against BEB on Hartree–Fock's levels": {"on_each_member's_sign": {"agree": 5, "disagree": 0}, "on_each_pair's_order": {"agree": 10, "disagree": 0}, "mean_difference": 2.63, "mean_absolute_difference_as_percent_of_the_mean_size": 16.3, "mean_absolute_difference_in_changes_between_members_as_percent_of_their_mean_size": 16.3}}}, {"quantity": "the mean static electronic polarisability, in Å³", "methods_and_checks": ["ωB97M-V without its VV10 term, in PySCF, with all electrons in x2c-TZVPPall and diffuse functions. The polarisability is the electronic part alone, from the dipole in small static fields. The check that follows covers only the members that are marked as within it. On 16 measured polarisabilities (of hydrides, halides, three metallocenes and OsO4), ωB97M-V is off by a mean of 0.31 Å³ (3.6%), which passes the limit of 6% that was set beforehand, as do its trends."], "members": [{"member": "MoMe", "ωB97M-V": 12.1}, {"member": "MoMe2", "ωB97M-V": 12.5}, {"member": "MoMe3", "ωB97M-V": 13.6}, {"member": "MoMe5", "ωB97M-V": 17.7}, {"member": "MoMe6", "ωB97M-V": 20.4}]}]}